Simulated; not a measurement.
{"formula": "NiCu3", "space_group": "R-3m", "property": "phonon-limited electrical resistivity", "method": {"name": "An attempt at harmonic phonons and their coupling to the electrons by linear response in r²SCAN, without spin–orbit coupling, and then at the Boltzmann equation, whose result our own script scales to the converged plasma energy", "program": "dft", "known_error": "In our tests it gave 0.35 to 1.6 times the measured resistivities of 37 compounds, and typically 0.85 times."}, "notes": ["Its metals are perfectly ordered here, and a real alloy of them may not be. The resistivity is the ordered model's. Scattering by disorder is left out, and can far outweigh the phonons', so the disordered alloy's may be many times higher."], "caution": "Some of these results are doubtful; see the notes after them.", "structure": {"cell": {"a": 2.503, "c": 24.64}, "sites": [["Ni", "3a", 0, 0, 0], ["Cu", "3b", 0, 0, 0.5], ["Cu", "6c", 0, 0, 0.251]], "relaxed_in": "r²SCAN", "starting_structure": "a calculated one from the Alexandria database"}, "values": {"resistivity_300K_microohm_cm": null}, "ground_state": {"method": "r²SCAN", "program": "dft", "energy_above_hull_meV_per_atom": 16, "magnetic_order": "ferromagnetic", "kind_of_order_is_decided_in_this_method": false}, "notes_on_the_results": {"notes": ["No value is given. The ground state has moments, which a run in PBEsol didn't keep, and this calculation is of the crystal without them.", "The run's numbers follow all the same. They may be far off.", "The DFT code relaxed the crystal again in r²SCAN, where its volume is 0.2% smaller. Linear response gave its harmonic phonons and their coupling to the electrons, on a mesh that stands for a supercell 13 Å wide. The electrons' smearing of 0.4 eV, with which the phonons were calculated, can hide a weak charge-density wave. For the sums over the Fermi surface, the phonons and their coupling were interpolated onto a much denser mesh.", "By the Boltzmann equation, phonons give a perfect crystal 2.77 μΩ cm at 300 K, as the inverse of its mean conductivity. It is 2.70 in the plane of a and b, and 2.93 along c.", "Carriers, in r²SCAN: a plasma energy of 6.52 eV, 0.54 states per eV per atom at the Fermi level, and a root mean square speed of 0.58 × 10⁶ m/s. The plasma energy is a root mean square over directions. It is 6.72 in the plane of a and b, and 6.12 along c.", "Scattering: λ = 0.12, and λ_tr = 0.11 with each collision counted by how much it turns the current. Half of λ_tr comes from phonons under 22.3 meV. The lifetime, by Drude's formula, is 41.5 fs.", "In μΩ cm, the resistivity is 1207 λ_tr over the square of the plasma energy in eV, times 0.94 for how fully 300 K excites the phonons, and times 0.93 for the rest: the current favours the states that scatter least, and the bands change within kT of the Fermi level. With only the temperature and the phonons' excitation changed, as in Ziman's formula, it rises by 0.377% per K at 300 K, and falls to 0.33 μΩ cm at 77 K, where that formula errs high. Half of the resistivity at 77 K comes from phonons under 19.6 meV.", "The mean free path, weighted by the current, is 31.8 nm. A square wire 8 nm wide along a, the best of three directions at right angles, would have 8.61 μΩ cm, if its walls scatter every electron diffusely. Wires in other directions may differ: in our two tests on cubic metals, they gave up to 7% more in NiAl, and about twice as much in ReO₃.", "By Drude's formula, the resistivity is scaled from the plasma energy on the Fermi surface's mesh to the converged one. The mean free path isn't scaled, and its change with the mesh isn't given. With an eighth of the points on the mesh for the Fermi surface, the resistivity comes out 2% higher, and changes by up to 3% along single directions, and the wire's differs by 1%. The full mesh's density of states is within 3% of the converged one. The phonons' own mesh wasn't refined. The phonons were calculated directly at none of the wavevectors that would double the primitive cell, so an instability there could be missed.", "The remaining notes are on the crystal's structure and ground state.", "The magnetic order is undecided, since the lowest states are too close to rank with confidence. DFT often gives a metal weak moments that the real one lacks, so this one's may not be real."]}, "run_times": {"this_property": ["r²SCAN single point (4 atoms, 256 k-points): 5 s on 4 vCPUs (AMD EPYC).", "r²SCAN relaxation (4 atoms, 1,024 k-points, 4 steps): 12 s on 4 vCPUs (AMD EPYC).", "r²SCAN relaxation (4 atoms, 5,488 k-points, 5 steps): 13 s on 16 vCPUs (AMD EPYC).", "r²SCAN DFPT electron–phonon coupling with its ground state, Boltzmann resistivity and Eliashberg equations (4 atoms, 1,323 k-points, 49-point q-mesh, 25,088-point fine k- and q-mesh): 33 min on 60 vCPUs (Intel Xeon).", "Together these used 33 vCPU-hours."]}}